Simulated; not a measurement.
{"material": "amorphous Pb₁₄Te₈₆ oxide", "family": "optical oxide films and glasses", "design": {"base": "Te", "second": "Pb", "second_percent": 14, "third": null, "third_percent": 0, "fourth": null, "fourth_percent": 0}, "nominal_atomic_percent": {"O": 65.03, "Pb": 4.9, "Te": 30.07}, "method": "The learned potential PET-MAD-S 1.6 cooled 6 melts of about 100 atoms (starting temperature 2700 to 3200 K) at 59 to 71 K/ps, with its pressure corrected to DFT's, to 45% of their starting temperature, and then to 300 K in a few ps. r²SCAN+rVV10 then relaxed each glass's atoms and volume at 0 K. Springs kept the hot anions from pairing. So fast a quench leaves more disorder than a real glass has, and the composition may really crystallise or unmix. VASP then calculated the cells in r²SCAN+rVV10 at one k-point, without spin. A cell counts as relaxed if no force is over 0.15 eV/Å. A learned potential proposes how the ions follow a strain or a field, and directions in which it slides are pinned. That can leave one cell's modulus a fifth too high. The moduli are Voigt's averages, an upper bound. Neighbours are counted within 1.32 times the cation's usual distance to its three nearest anions, and their means are over the cations. The mean bond length averages each kind of bond's median. The formation energy is from the elements' crystals and molecules, whose runs had their own cutoff and k-meshes, with no correction. The electrons' responses are plain r²SCAN's. The spectrum is of independent electrons on a finer mesh, with the empty bands raised by HSE06's shift. Tauc's line is fitted where α is 30,000 to 200,000 per cm, and no gap is given where it ends well below the cells' lowest transitions. The index is at 633 nm, from ε∞ in a finite field, with that spectrum's dispersion.", "check_against_measurements": {"summary": "Against measurements on dense films and bulk glasses of oxides and oxynitrides, this method's mean error, and its root-mean-square error in a change, were: density 1% low and 5% (45 cases); Young's modulus 18% low and 21% (29 cases); index 1% high and 3% (34 cases); dielectric constant κ 3% low and 37% (76 cases); Tauc gap 13% low and 23% (31 cases, and 1 with no value). Over amorphous materials of all sorts, they were 1% high and 2% for 50 bond lengths, and 1% high and 13% for 53 coordination numbers. No formation energy or thermal conductivity was compared.", "properties": {"density": {"bar": "met", "least_change_taken_as_resolved": "12%"}, "Young's modulus": {"bar": "missed, with an error in a change of 21% (23% among films), against a bar of 11% and 64% for predicting no change", "least_change_taken_as_resolved": "26%"}, "refractive index": {"bar": "missed, with an error in a change of 4.1% among films, against a bar of 3.5% and 19% for predicting no change", "least_change_taken_as_resolved": "7%"}, "dielectric constant κ": {"bar": "missed, with an error in a change of 37% (45% among films), against a bar of 15% and 90% for predicting no change", "least_change_taken_as_resolved": "57%"}, "Tauc gap": {"bar": "missed, with an error in a change of 23%, against a bar of 9% and 39% for predicting no change", "least_change_taken_as_resolved": "26%"}, "mean bond length": {"bar": "missed, with an error in a change of 2.7% among films, against a bar of 2% and 22% for predicting no change", "least_change_taken_as_resolved": "4%"}, "mean coordination number": {"bar": "missed, with an error in a change of 13% (15% among films), against a bar of 10% and 69% for predicting no change", "least_change_taken_as_resolved": "17%"}}}, "density_g_per_cm3": {"mean": 5.977, "standard_error": 0.043, "cells": 6}, "youngs_modulus_gpa": {"mean": 40.496, "standard_error": 2.506, "cells": 6}, "refractive_index": {"mean": 2.211, "standard_error": 0.016, "cells": 4}, "static_dielectric_constant": {"mean": 23.417, "standard_error": 1.029, "cells": 4}, "tauc_gap_ev": {"mean": 3.63, "standard_error": 0.027, "cells": 4}, "mean_coordination": {"mean": 4.362, "standard_error": 0.03, "cells": 6}, "mean_bond_length_angstrom": {"mean": 2.102, "standard_error": 0.005, "cells": 6}, "formation_energy_ev_per_atom": {"mean": -1.122, "standard_error": 0.002, "cells": 6}, "reuss_lower_bound_on_youngs_modulus_gpa": 36.546, "neighbours": {"O": {"Pb": {"number": 0.528, "median_distance_angstrom": 2.602}, "Te": {"number": 1.821, "median_distance_angstrom": 1.957}}, "Pb": {"O": {"number": 6.867, "median_distance_angstrom": 2.602}}, "Te": {"O": {"number": 3.944, "median_distance_angstrom": 1.957}}}, "spectrum": {"note": "Near and below the gap it includes the defect states that so fast a quench leaves.", "photon_energy_ev": [2.6, 3.1, 3.6, 4.1, 4.6, 5.1, 5.6, 6.1, 6.6], "epsilon_2": [0.0, 0.0, 0.006, 0.708, 2.393, 4.005, 5.182, 5.893, 5.881]}, "notes_on_the_results": {"remarks": ["HSE06's highest filled and lowest empty levels at Γ, which may be a defect's, lie 3.76, 3.94, 3.95, 3.78 eV apart in the cells. It puts the six levels on each side of the gap 0.82 eV further apart, on average, than r²SCAN does.", "Tauc's line is fitted to the cells' mean r²SCAN spectrum of independent electrons, raised by that much, where α is 30,000 to 200,000 cm⁻¹. α first reaches 10,000 cm⁻¹ at 3.85 eV and 100,000 cm⁻¹ at 4.30 eV.", "The cells' own indices are 2.253, 2.190, 2.218, 2.183, and those cells' mean density is 5.959 g/cm³."]}, "run_times": ["melt and quench on the learned potential PET-MAD-S 1.6 (with VASP's single points, to correct its pressure), 6 runs (100 atoms): 4,079 to 9,696 s each on 4 vCPUs (AMD EPYC, Intel Xeon).", "r²SCAN+rVV10 relaxation in VASP, 6 runs (100 atoms): 768 to 2,795 s each on 16 vCPUs (AMD EPYC).", "r²SCAN response to a field in VASP, 4 runs (100 atoms): 1,181 to 2,513 s each on 16 vCPUs (AMD EPYC, Intel Xeon).", "r²SCAN response to a field in VASP (again, by damped steps, as the Born charges had missed their sum rule), 2 runs (100 atoms): 1,858 to 5,515 s each on 16 vCPUs (AMD EPYC, Intel Xeon).", "r²SCAN+rVV10 force constants in VASP, 4 runs (100 atoms): 563 to 1,063 s each on 16 vCPUs (AMD EPYC).", "r²SCAN+rVV10 elastic constants in VASP, 6 runs (100 atoms): 1,126 to 2,428 s each on 16 vCPUs (AMD EPYC, Intel Xeon).", "HSE06 levels in VASP, 4 runs (100 atoms): 247 to 345 s each on 16 vCPUs (AMD EPYC).", "r²SCAN optical spectrum in VASP, 4 runs (100 atoms): 660 to 896 s each on 16 vCPUs (AMD EPYC)."]}